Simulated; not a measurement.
{"formula": "ScPt5Zn4", "space_group": "P4/mmm", "property": "orbital make-up of the electronic states", "method": {"name": "r²SCAN, with Löwdin's projections of the states", "program": "our DFT code", "known_error": "In our tests on 61 crystals, our DFT code and VASP agreed within 0.05 eV on a centre and 1 point on a share nine times in ten, but another choice of orbitals often changes a share by 10 to 60% of itself, and typically moves a centre by 0.1 eV, or by 0.3 for an early metal's d and 0.7 for a metal's p."}, "notes": ["Our DFT code projects the states on free atoms' orbitals, made orthogonal by Löwdin's method, and our own script averages over energy, so counts and shares are approximate.", "A shell's centre is the mean energy of the middle 80% of its filled states, over all its element's atoms, and its marks are the means around their 10% and 90% points. Its count includes its share of the bonds, so a formally empty shell has one too.", "In our tests against measurement (in arXiv:1505.05245 and arXiv:2007.11150), r²SCAN put the d states of Zn and Cd 1.6 to 3.2 eV too high.", "Energies are from the Fermi level, and states are counted down to −12 eV, or −17 for Sc 3d and Zn 3d. A shell may have gaps between its marks, so its centre is a mean and needn't be a level. Weight in a distant band can pull a mark far out, and the centre too.", "Densities of states are of both spins, and are converged to about 5%, except beside narrow peaks and in dips. Those at the Fermi level are averaged over about 0.1 eV, so beside a steep edge they take in its tail.", "The rest of the states lies in shells that aren't named, such as most elements' outer s, or in no orbital, as between the atoms. Most metals' empty p shells aren't projected on, so their neighbours' counts and shares take in part of that weight.", "The d shell of Sc is wide enough to take in part of the neighbours' states, so its weight in the filled states and at the Fermi level can be too high.", "These states are calculated without spin–orbit coupling, which would split Pt 5d."], "values": {"filled_shells": {"Sc 3d": {"electrons_per_atom": 1.9, "centre_eV": -3.1, "lower_mark_eV": -5.4, "upper_mark_eV": -0.5}, "Pt 5d": {"electrons_per_atom": 9.2, "centre_eV": -3.65, "lower_mark_eV": -6.1, "upper_mark_eV": -2.0}, "Zn 3d": {"electrons_per_atom": 10.0, "centre_eV": -7.53, "lower_mark_eV": -8.0, "upper_mark_eV": -6.4}}, "states_at_the_fermi_level_per_eV_per_atom": 0.3, "mean_states_per_eV_per_atom_in_ranges_from_the_fermi_level": {"−1.5 to 0 eV": 0.26, "−0.3 to 0 eV": 0.23, "0 to 0.3 eV": 0.31, "0 to 1.5 eV": 0.43}, "shares_at_the_fermi_level_percent": {"Pt 5d": 34, "Sc 3d": 25, "Zn 3d": 1, "the rest": 39}, "states_at_the_fermi_level_per_eV_per_atom_of_its_element": {"Sc 3d": 0.76, "Pt 5d": 0.21, "Zn 3d": 0.008}}, "structure": {"cell": {"a": 2.924, "c": 17.226}, "sites": [["Sc", "1a", 0, 0, 0], ["Pt", "1d", 0.5, 0.5, 0.5], ["Pt", "2h", 0.5, 0.5, 0.1108], ["Pt", "2h", 0.5, 0.5, 0.3054], ["Zn", "2g", 0, 0, 0.2099], ["Zn", "2g", 0, 0, 0.4031]], "relaxed_in": "r²SCAN", "starting_structure": "a calculated one from the Alexandria database"}, "ground_state": {"method": "r²SCAN", "program": "our DFT code", "energy_above_hull_meV_per_atom": 55, "magnetic_order": "none"}, "notes_on_the_results": {"notes": ["Within 1.5 eV of the Fermi level the density of states, per eV and atom and averaged over about 0.1 eV, is highest (0.59) at +0.80 eV. Within 1.5 eV of the Fermi level it is lowest (0.20) at −0.30 eV."]}, "run_times": {"this_property": ["Our DFT code, r²SCAN single point with density of states (10 atoms, 432 k-points, 1,936-point k-mesh for the density of states): 19 s on 16 vCPUs (AMD EPYC)."]}}